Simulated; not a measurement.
{"formula": "ZrPd6Zn", "space_group": "P4/mmm", "property": "Bader charges", "method": {"name": "r²SCAN, with Bader's analysis of the density", "program": "our DFT code", "known_error": "In our tests on over 100 crystals, our DFT code's and VASP's mean charges of an element differed by 0.01 e in the median, and by about 0.3 e at most, in perchlorates, where our DFT code's match a calculation with all the electrons."}, "notes": ["A Bader charge is not an oxidation state: in a salt it's usually smaller, and in an alloy it also counts how the atoms share the space.", "Our own script averages the atoms' charges, and gives any maximum of the density on a bond between two like atoms of a non-metal or metalloid to those atoms.", "Electrons between the atoms, as in an electride, count as an atom's unless the density has a maximum there."], "structure": {"cell": {"a": 5.623, "c": 3.876}, "sites": [["Zr", "1a", 0, 0, 0], ["Pd", "2f", 0, 0.5, 0], ["Pd", "4k", 0.254, 0.254, 0.5], ["Zn", "1c", 0.5, 0.5, 0]], "relaxed_in": "r²SCAN", "starting_structure": "a calculated one from the Alexandria database"}, "values": {"mean_charges_e": {"Zr": 1.83, "Pd": -0.39, "Zn": 0.54}, "mean_basin_volumes_Å3": {"Zr": 12.2, "Pd": 16.4, "Zn": 11.7}}, "ground_state": {"method": "r²SCAN", "program": "our DFT code", "energy_above_hull_meV_per_atom": 10, "magnetic_order": "none"}, "run_times": {"this_property": ["Our DFT code, r²SCAN single point with Bader charges (8 atoms, 700 k-points): 22 s on 4 vCPUs (AMD EPYC)."]}}